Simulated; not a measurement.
{"property": "core-level binding energies and their shifts (XPS)", "surface": "bare Ag(111)", "species": "What this step leaves on the surface.", "step": "Dissociative adsorption, on bare Ag(111): H₂ dissociates at a bond to H", "equation": "H₂ → H* + H*", "notation": "A star marks what is bound to the surface.", "molecules": ["H₂, hydrogen"], "structure_from": "r²SCAN+rVV10 in our DFT code relaxed it, after a search with a learned potential. In that functional the step's energy is +0.18 eV, where a negative one is downhill. That doesn't show that the step occurs, and the product may have lower forms.", "series": ["Core levels after a step on several surfaces: H₂ dissociates at a bond to H, changing the surface", "Core levels after a step on bare Ag(111): HY dissociates at a bond to H, changing the molecule HY"], "slab": "The slab was cut from the bulk crystal, with 4 atomic layers. The lowest 2 are held at the bulk's places. Here its cell has 64 Ag and 2 H in all, on 1.15 nm², which makes 0.87 of the added species per nm².", "definition": "A binding energy is the energy that takes one electron out of that atom's core shell, with the other electrons relaxed and the nuclei held, as in the main line of an X-ray photoelectron spectrum (XPS). It counts from the Fermi level. For a shift from a gas, the clean face's work function is added. A shift is this line less the other, so that a positive one is a higher binding energy. Its initial-state part is the change in the depth of the shell's Kohn–Sham level without a hole, and its final-state part is the rest, which is negative where the hole is better screened. Satellites, multiplets and vibrations are left out.", "method": "Plane-wave PAW DFT in VASP 6.6.1, in r²SCAN, RPBE and PBEsol, all on that one structure, with a cutoff of 450 eV, real-space projectors, Gaussian smearing of 0.15 eV, a shifted 4×4 mesh, and the Coulomb kernel cut off across the vacuum. The PAW files are Ag and H. Each energy is the difference of two self-consistent total energies, with and without the hole (ΔSCF). The hole is spherical and has no spin, and the rest of the core is frozen. The runs have no spin. The electron goes to the Fermi level. Our own classical correction, for a charge and its mirror image with the calculated dipole, takes out the repulsion of the hole's periodic images. Charges are Bader's, from critic2, and count the hole's own. They're only a rough guide to a shift, since a hole makes its atom's basin swell, and the border between two atoms of one element moves easily. So a species' gain of Bader electrons overstates what the hole draws from the slab, most of all where its atom is bonded to the surface. A bond here is a distance within about 0.4 Å of the sum of two covalent radii.", "scale": "The calculation gives only differences, so each functional is made to match one measured line of each element, which no shift depends on: Ag 3d5/2 at 368.3 eV from the Fermi level in silver (as given by the X-Ray Data Booklet).", "known_errors": "Our lab check was on faces of metals, clean and with atoms or small molecules. r²SCAN missed 19 measured shifts of the substrate's own top atoms by 0.07 eV on average, or 20% of their mean size (RPBE by 0.06 eV and PBEsol by 0.06 eV), and by 0.1 at most, and had the right sign in 15 of the 15 of 0.2 eV or more. It missed 34 binding energies by 0.20 eV on average, or 0.05% (RPBE by 0.26 eV and PBEsol by 0.27 eV), and by 0.7 at most. In a change of those from one species or surface to another it missed by 0.29 eV, or 23% of the changes' mean size. That met our own marks. On the molecules by which we chose the PAW files, r²SCAN's shifts differed on average from those of all-electron PySCF, whose whole core relaxes, by 0.03 eV for Ag (5%; 3 molecules; 0.08 eV in the final-state part alone). In tests on Al, Cu or Ru, a line moved by 0.02 eV on average and 0.07 at most with the holes twice as far apart, at the same coverage (6 holes, in PBEsol); by 0.01 eV on average and 0.02 at most with a finer k-mesh (6 holes, in PBEsol); by 0.04 eV on average and 0.14 at most with a cutoff of 600 eV and exact projectors (6 holes, in r²SCAN). At the top of a tall species the holes' distance moved one by 0.11 eV. No thicker slab of a metal was tested. No shift of a surface species from a free molecule was checked against measurements, and such a one also has the error of the face's vacuum level. The lines are for this coverage, and include the field of the species in the other cells. In three PBEsol tests outside metals, a quarter of the coverage moved a line by 0.14 to 0.37 eV, or 14 to 27% of the species' change to the vacuum level. A line also depends on its structure: bonds 0.02 Å shorter moved one molecule's Hf 4f by 0.22 eV.", "substrate": {"about": "Its own lines are of a hole in a supercell of 64 atoms of the bulk crystal, at the slab's calculated lattice. The scales' crystals have lattices of their own, so even a pure metal's line can differ a little from the one that sets its scale.", "binding_energy_eV": {"Ag 3d5/2": {"r²SCAN": 368.31, "RPBE": 368.31, "PBEsol": 368.31}}, "clean_face's_work_function_eV": {"r²SCAN": 4.43, "RPBE": 4.24, "PBEsol": 4.59}, "work_function_with_the_species_in_r²SCAN_eV": 4.51}, "lines": [{"line": "Ag 3d5/2", "atom": "Ag1", "which_is": "surface Ag bonded to 2 H and 9 Ag", "atoms_like_it_with_itself": 1, "bond_lengths_ang": {"H": [1.91, 1.91], "Ag": "2.89 to 2.99"}, "height_over_the_clean_face's_outermost_heavy_atom_ang": 0.1, "binding_energy_eV": {"r²SCAN": 368.37, "RPBE": 368.4, "PBEsol": 368.43}, "shifts": [{"from": "the substrate's own line", "eV": {"r²SCAN": 0.05, "RPBE": 0.09, "PBEsol": 0.11}, "initial-state_part_in_r²SCAN_eV": 0.04, "final-state_part_in_r²SCAN_eV": 0.01}], "in_r²SCAN": {"bader_charge_without_and_with_the_hole_e": [0.14, 0.58], "correction_for_the_hole's_images_already_included_eV": 0.0}}, {"line": "Ag 3d5/2", "atom": "Ag2", "which_is": "surface Ag bonded to H and 9 Ag", "atoms_like_it_with_itself": 4, "bond_lengths_ang": {"H": [1.91], "Ag": "2.87 to 2.93"}, "height_over_the_clean_face's_outermost_heavy_atom_ang": 0.0, "binding_energy_eV": {"r²SCAN": 368.25, "RPBE": 368.28, "PBEsol": 368.29}, "shifts": [{"from": "the substrate's own line", "eV": {"r²SCAN": -0.06, "RPBE": -0.04, "PBEsol": -0.03}, "initial-state_part_in_r²SCAN_eV": -0.09, "final-state_part_in_r²SCAN_eV": 0.03}], "in_r²SCAN": {"bader_charge_without_and_with_the_hole_e": [0.06, 0.47], "correction_for_the_hole's_images_already_included_eV": 0.0}}], "agreement_of_the_functionals": {"shifts_whose_sign_they_agree_on": 0, "shifts_whose_sign_they_disagree_on": 0, "other_shifts_within_0.1_eV_of_zero_in_one_or_more": 2, "their_mean_span": "0.05 eV, where the shifts are nearly zero"}, "clean_face's_top_atoms'_binding_energies_in_r²SCAN_eV": ["Ag bonded to 9 Ag, 0.0 Å deep: 368.14", "Ag bonded to 12 Ag, 2.3 Å deep: 368.39"], "structure": {"about": "In Å, with z along the outward normal. The atoms with lines are numbered, and the rest of the species and the slab's nearest atoms follow.", "cell_ang": [[11.53, 0.0, 0.0], [-5.765, 9.985, 0.0], [0.0, 0.0, 19.0]], "atoms": ["Ag1 0.00 0.00 0.00", "Ag2 1.46 2.51 -0.10", "H 0.01 1.71 0.84", "H 0.00 -1.70 0.87", "Ag 4.33 2.50 -0.16", "Ag 2.88 5.00 -0.16", "Ag 2.86 3.32 -2.48", "Ag -1.45 -2.50 -0.10", "Ag 1.45 -2.50 -0.10", "Ag -1.46 2.51 -0.10", "Ag 2.92 0.01 -0.16", "Ag 0.00 5.02 -0.16", "Ag 1.43 0.82 -2.48", "Ag -2.92 0.01 -0.17", "Ag 0.00 3.33 -2.50", "Ag -1.43 0.82 -2.48", "Ag 0.00 -1.64 -2.50"]}, "run_times": ["the ground state of a slab in VASP, in PBEsol and then RPBE and then r²SCAN (66 atoms): 1,515 s on 16 vCPUs (AMD EPYC).", "a core hole of a slab in VASP, in PBEsol and then RPBE and then r²SCAN, 2 runs (66 atoms): 1,026 to 3,666 s each on 16 vCPUs (AMD EPYC)."]}